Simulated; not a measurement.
{"formula": "Cs2Cu2US4", "space_group": "C2/m", "property": "magnetic ground state among collinear orders", "method": {"name": "r²SCAN+rVV10", "program": "dft", "known_error": "On compounds of Ce, Yb and the actinides in our tests, it told rightly whether a magnet has a net moment or is an antiferromagnet in 29 of 41, and gave moments to 30 of 43 that have no magnetic order. Its competing phases and elements may have used any of our builds. Put on one zero, their energies agreed within 0.13 meV per atom in nine of ten, but about one magnetic run in fifty ended in another state."}, "notes": ["The moments are spins alone, and a site's is that within a sphere whose radius is about 0.4 of its atom's shortest bond.", "A label such as S1 counts that element's sites, in the structure's order.", "The values with spin–orbit coupling rest on a further run, with no atom moved and the spins started along c. All the others leave it out. A small change in an actinide's spin doesn't show that the coupling matters little.", "A partly filled 5f shell has several states in r²SCAN, and a calculation can end in one that is up to 0.1 eV per atom above the lowest, with another gap and another ranking of the magnetic orders.", "The moments on uranium are the spins alone, without the orbital moment, which opposes the spin and is usually as large or larger. The real moments on uranium, and their order, may be quite different, or they may vanish.", "r²SCAN puts the filled 5f levels of uranium too high and the empty ones too low, so the real gap may be much wider than r²SCAN's.", "With spin–orbit coupling a gap in r²SCAN+rVV10 is usually too narrow, so it needn't be nearer the real one than the gap without."], "caution": "Some of these results are doubtful; see the notes after them.", "structure": {"cell": {"a": 14.463, "b": 4.004, "c": 8.055, "beta": 108.22}, "sites": [["Cs", "4i", 0.1404, 0, 0.5599], ["Cu", "4i", 0.3214, 0, 0.0186], ["U", "2a", 0, 0, 0], ["S", "4i", 0.1946, 0, 0.1484], ["S", "4i", 0.4767, 0, 0.2178]], "relaxed_in": "r²SCAN+rVV10", "starting_structure": "a calculated one from the Alexandria database"}, "values": {"magnetic_order": "antiferromagnetic", "kind_of_order_is_decided_in_this_method": false, "net_moment_μB_per_formula_unit": 0.0, "site_moments_μB": {"U": [1.94, -1.94], "S1": [0.03, -0.03]}, "with_spin_orbit": {"sizes_of_spin_moments_μB": {"U": 1.79}}, "without_it_on_the_same_k_points": {"sizes_of_spin_moments_μB": {"U": 1.94}}, "list_of_orders": [{"order": "the ground state's order (spins opposed in none of the U–U pairs at 4.00 Å, all at 7.50 Å and none at 8.06 Å)", "energy_meV_per_magnetic_atom": -0.8}, {"order": "parallel spins", "energy_meV_per_magnetic_atom": 0}, {"order": "spins opposed in none of the U–U pairs at 4.00 Å, none at 7.50 Å and all at 8.06 Å", "energy_meV_per_magnetic_atom": 0.5}, {"order": "spins opposed in none of the U–U pairs at 4.00 Å, all at 7.50 Å and all at 8.06 Å", "energy_meV_per_magnetic_atom": 3.8}, {"order": "spins opposed in all of the U–U pairs at 4.00 Å, half at 7.50 Å and all at 8.06 Å", "energy_meV_per_magnetic_atom": 16.2}]}, "ground_state": {"method": "r²SCAN+rVV10", "program": "dft", "energy_above_hull_meV_per_atom": 0}, "notes_on_the_results": {"notes": ["By their coarse meshes of k-points, the list's energies can be several meV off.", "The magnetic order is undecided, since the lowest states are too close to rank with confidence. One of them has a net moment of 2.0 μB per formula unit, and the values are for another. Spins are parallel out to 4.00 Å, and opposed in all of the U–U pairs at 7.50 Å and in none at 8.01 Å. The spins form alternating (100) layers, 6.9 Å apart.", "This is the lowest state found from eight collinear starts. The list's distances and energies, per U, are from rougher runs with fewer k-points, on the structure relaxed from parallel spins. With the full k-points, and relaxed only where that promised a gain, this state lies 0.9 meV per U below parallel spins. Relaxing this order promised next to no gain, so its structure is the one to which the parallel start relaxed. The gap depends on the order: in r²SCAN+rVV10 and on the same k-points, another state, with a net moment of 2.0 μB per formula unit, has a gap that is 0.08 eV narrower. The list leaves out further states, from +16.2 up. In the list, the states at +0.5 and +3.8 are metals."]}}